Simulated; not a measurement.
{"formula": "Ba3Sr3NbO8", "space_group": "R-3m", "property": "a calculation that gave no result", "of": {"calculation": "magnetocrystalline anisotropy", "settings": {"functional": "r2SCAN", "self-consistent": false}}, "method": {"name": "magnetocrystalline anisotropy, for the crystal as relaxed in r²SCAN", "program": "dft"}, "notes": ["The remaining notes are on the crystal's structure and ground state.", "Without a U, r²SCAN can turn an insulating oxide or halide with moments into a metal.", "r²SCAN can give a metal moments that are too large, or that the real one lacks, and can choose the wrong order."], "caution": "The crystal's structure or ground state is in some doubt; see the notes after the results.", "structure": {"cell": {"a": 7.274, "c": 18.722}, "sites": [["Ba", "9d", 0.5, 0, 0.5], ["Sr", "9e", 0.5, 0, 0], ["Nb", "3a", 0, 0, 0], ["O", "6c", 0, 0, 0.2573], ["O", "18h", 0.1322, 0.8678, 0.0612]], "relaxed_in": "r²SCAN", "starting_structure": "a calculated one from the Alexandria database"}, "ground_state": {"method": "r²SCAN", "program": "dft", "energy_above_hull_meV_per_atom": 90, "magnetic_order": "ferromagnetic", "kind_of_order_is_decided_in_this_method": false}, "notes_on_the_results": {"notes": ["The anisotropy is not settled, since the spins' response to spin–orbit coupling could not be solved.", "The remaining notes are on the crystal's structure and ground state.", "The magnetic order is undecided, since no order with opposed spins was tried.", "The ground state's Fermi level lies about 1.0 eV above a gap of about 2.8 eV, with 1 electron between them for every 15 atoms."]}, "run_times": {"this_calculation": ["r²SCAN single point with force-theorem magnetic anisotropy, stopped by an error (15 atoms, 5×5×5 k-mesh, spin-polarised): 38 s on 16 vCPUs (AMD EPYC)."]}}